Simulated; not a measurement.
{"formula": "SnTe2", "space_group": "P6_3mc", "property": "Bader charges", "method": {"name": "r²SCAN+rVV10, with Bader's analysis of the density", "program": "our DFT code", "known_error": "In our tests on over 100 crystals, our DFT code's and VASP's mean charges of an element differed by 0.01 e in the median, and by about 0.3 e at most, in perchlorates, where our DFT code's match a calculation with all the electrons."}, "notes": ["A Bader charge is not an oxidation state: in a salt it's usually smaller, and in an alloy it also counts how the atoms share the space.", "Our own script averages the atoms' charges, and gives any maximum of the density on a bond between two like atoms of a non-metal or metalloid to those atoms.", "Electrons between the atoms, as in an electride, count as an atom's unless the density has a maximum there.", "The values leave out spin–orbit coupling."], "values": {"mean_charges_e": {"Sn": 0.84, "Te": -0.42}, "mean_basin_volumes_Å3": {"Sn": 21.2, "Te": 36.9}}, "structure": {"cell": {"a": 4.155, "c": 12.711}, "sites": [["Sn", "2b", "1/3", "2/3", 0], ["Te", "2a", 0, 0, 0.1384], ["Te", "2b", "1/3", "2/3", 0.3633]], "relaxed_in": "r²SCAN+rVV10", "starting_structure": "a calculated one from the Open Quantum Materials Database"}, "ground_state": {"method": "r²SCAN+rVV10", "program": "our DFT code", "energy_above_hull_meV_per_atom": 43, "magnetic_order": "none"}, "run_times": {"this_property": ["Our DFT code, r²SCAN+rVV10 single point with Bader charges (6 atoms, 576 k-points): 37 s on 4 vCPUs (Intel Xeon)."]}}